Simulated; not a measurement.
{"formula": "Ba2GdInSe5", "space_group": "Cmc2_1", "property": "relaxed structure and ground state", "method": {"name": "r²SCAN+D3", "program": "dft", "in_general": "The crystal is relaxed with density functional theory in a plane-wave PAW code, using r²SCAN+D3, with spin. That is r²SCAN, a meta-GGA functional, with the D3(BJ) correction for dispersion forces. DFT starts from a learned potential's guess (PET-MAD or PET-OMat) where that lies near the starting structure, and from the starting structure too where the guess goes far. A few collinear magnetic orders are tried wherever a moment survives, and the relaxation keeps the starting symmetry unless such an order lowers it. All this is at 0 K, for perfectly ordered crystals, without zero-point energy, spin–orbit coupling or a Hubbard U. D3 adds an attraction between pairs of atoms, whose strength goes by their elements and their numbers of neighbours. It is used with Becke–Johnson damping and without its three-body term. D4 has one, but its pair terms differ too, since they depend on charges and have other fitted numbers. In the binding between layers, chains or molecules, that difference outweighed the triples in about half of 38 crystals that we compared. For some elements the pairs' strength can change abruptly with the number of neighbours, which put steps of up to 75 meV per atom in the energies of their measured crystals as we scaled the cells. Such steps turned up with Cr, Mn, Fe, Co, Ni, Ge, Mo, Tc, Ru, Pd, In, Sn, W, Re, Tl and Pb, though seldom with some of them."}, "notes": ["The dispersion term of r²SCAN+D3 can change abruptly with an atom's number of neighbours. As we scaled measured crystals' cells, this put steps of up to 5 meV per atom in the energies of some with In. We didn't check this crystal or its elements' references for such a step. One could make its cell and energy wrong."], "structure": {"cell": {"a": 4.286, "b": 18.866, "c": 13.324}, "sites": [["Ba", "4a", 0, 0.1167, 0], ["Ba", "4a", 0, 0.1317, 0.3673], ["Gd", "4a", 0, 0.2106, 0.6638], ["In", "4a", 0, 0.4481, 0.2448], ["Se", "4a", 0, 0.0489, 0.6319], ["Se", "4a", 0, 0.2909, 0.0222], ["Se", "4a", 0, 0.3136, 0.3138], ["Se", "4a", 0, 0.3574, 0.681], ["Se", "4a", 0, 0.4949, 0.916]], "relaxed_in": "r²SCAN+D3", "starting_structure": "a measured one from the Crystallography Open Database", "before_relaxation": {"space_group": "Cmc2_1", "cell": {"a": 4.269, "b": 18.79, "c": 13.269}, "sites": [["Ba", "4a", 0, 0.1166, 0], ["Ba", "4a", 0, 0.1319, 0.3678], ["Gd", "4a", 0, 0.2109, 0.664], ["In", "4a", 0, 0.4485, 0.2447], ["Se", "4a", 0, 0.0491, 0.6321], ["Se", "4a", 0, 0.2909, 0.0217], ["Se", "4a", 0, 0.3138, 0.314], ["Se", "4a", 0, 0.3581, 0.6814], ["Se", "4a", 0, 0.495, 0.9157]]}}, "values": {"volume_Å3_per_atom": 29.93, "density_g_per_cm3": 5.8, "formation_energy_eV_per_atom": -1.933, "band_gap_eV": 1.59, "least_direct_gap_eV": 1.59, "magnetic_order": "antiferromagnetic", "net_spin_moment_μB_per_formula_unit": 0.0, "largest_atomic_spin_moment_μB": 6.98}, "measured": ["Measured at 153 K: a = 4.269 Å, b = 18.790 Å and c = 13.269 Å (Yin et al., Inorganic Chemistry, 2012; COD 4329521). The relaxed volume is 1.2% larger. In the measured cell, the relaxed fractional coordinates put every atom within 0.02 Å of its measured place."], "notes_on_the_results": {"notes": ["Relaxed Ba₂GdInSe₅: space group Cmc2_1, 18 atoms in the primitive cell, 29.93 Å³ per atom, 5.80 g/cm³", "Neighbours: Ba1 and Ba2 have 8 Se at 3.26 to 3.86 Å. Gd has 6 Se at 2.78 to 3.08 Å [GdSe₆ octahedron, uneven bonds, angles 84 to 97°]. In has 4 Se (1 at 2.52, 2 at 2.62 and 1 at 2.70 Å) [InSe₄, with angles of 95, 103, 110 and 121°]. Se1 has 2 In at 2.62 Å (110° apart), 1 Gd at 3.08 Å and 2 Ba at 3.58 and 3.86 Å. Se2 has 2 Gd at 2.86 Å (97° apart) and 3 Ba (1 at 3.30 and 2 at 3.31 Å). Se3 has 1 In at 2.70 Å, 2 Gd at 2.97 Å and 3 Ba (1 at 3.50 and 2 at 3.53 Å). Se4 has 1 Gd at 2.78 Å and 4 Ba (2 at 3.26 and 2 at 3.29 Å). Se5 has 1 In at 2.52 Å and 4 Ba (2 at 3.27 and 2 at 3.34 Å). The shortest Gd–In distance is 3.84 Å.", "Formation energy: −1.933 eV per atom, from bcc Ba (space group Im-3m), ferromagnetic hcp Gd (space group P6_3/mmc), fcc In (space group Fm-3m, not its usual form) and trigonal Se (space group P3_121).", "Magnetism: antiferromagnetic, with no net moment. Spins are opposed in all of the Gd–Gd pairs at 4.29 Å. The spins form (110) layers 1.8 to 2.4 Å apart, two up and two down. The moments within atomic spheres, whose radii are about 0.4 of each atom's shortest bond and so grow with it, are Gd ±6.98 μB.", "This is the lowest state found from seven collinear starts. On the structure relaxed from parallel spins, rougher runs with fewer k-points give the states these energies in meV per Gd, by the share of Gd–Gd pairs that are opposed: this order (all at 4.29 Å, half at 7.15 Å and half at 9.67 Å), −1.0; none at 4.29 Å, all at 7.15 Å and all at 9.67 Å, −0.1; none at 4.29 Å, all at 7.15 Å and none at 9.67 Å, −0.1; none at 4.29 Å, half at 7.15 Å and all at 9.67 Å, −0.1; parallel, 0. With the full k-points, and relaxed only where that promised a gain, this state lies 1.0 meV per Gd below parallel spins. Relaxing this order promised next to no gain, so its structure is the one to which the parallel start relaxed. The list leaves out further states, from 0.0 up.", "Band gap (r²SCAN+D3): 1.59 eV, direct. That is in the zone of the magnetic cell, which is twice as large as the crystal's primitive cell and folds its bands."]}, "run_times": {"this_calculation": ["r²SCAN+D3 single point, 5 runs (18 atoms, spin-polarised): from 26 s (20 k-points, light settings) to 34 s (20 k-points) on 4 vCPUs (AMD EPYC), summing to 2.4 min.", "r²SCAN+D3 single point, 7 runs (spin-polarised): from 16 s (36 atoms, 10 k-points, light settings) to 55 s (18 atoms, 80 k-points) on 16 vCPUs, summing to 4.0 min.", "r²SCAN+D3 relaxation (18 atoms, 20 k-points, spin-polarised, 7 steps): 25 s on 16 vCPUs (AMD EPYC).", "r²SCAN+D3 single point with band energies, 2 runs (36 atoms, 40 k-points, spin-polarised): 80 s (bands at 5 k-points) and 2.9 min (bands at 55 k-points) on 16 vCPUs (AMD EPYC).", "s-dftd3, D3 dispersion energies at several volumes (18 atoms): 1 s on 4 vCPUs (AMD EPYC).", "Together these used 2.5 vCPU-hours."]}}